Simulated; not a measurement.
{"formula": "BaLaAgTe3", "space_group": "Cmcm", "property": "effective masses", "method": {"name": "r²SCAN+rVV10 without spin–orbit coupling or phonons, as the bare bands' conductivity masses, averaged over each edge's carriers at 300 K", "program": "The DFT code and BoltzTraP2 26.3.1", "known_error": "In our tests against HSE06 with spin–orbit coupling, r²SCAN's mean masses were 8% off for the electrons of 12 semiconductors and 13% off for the holes of nine, which were mostly too light."}, "notes": ["A carrier's mass is the harmonic mean over directions.", "The distance to the next band is the least at one k-point, among the states within 0.1 eV of the edge.", "Spin–orbit coupling on its heavy atoms can change the masses markedly.", "Coordinates of k are in the reciprocal axes of the conventional cell.", "The remaining notes are on the crystal's structure and ground state.", "r²SCAN+rVV10 puts Cu's and Ag's filled d levels too high, so such a compound's gap is typically 0.6 to 1.1 eV too narrow, and can close.", "With spin–orbit coupling a gap in r²SCAN+rVV10 is usually too narrow, so it needn't be nearer the real one than the gap without."], "structure": {"cell": {"a": 4.611, "b": 15.068, "c": 11.797}, "sites": [["Ag", "4c", 0, 0.4708, 0.25], ["Ba", "4c", 0, 0.7529, 0.25], ["La", "4a", 0, 0, 0], ["Te", "4c", 0, 0.0815, 0.25], ["Te", "8f", 0, 0.357, 0.0612]], "relaxed_in": "r²SCAN+rVV10", "starting_structure": "a calculated one from the Alexandria database"}, "values": {"electron_mass_mₑ": 0.68, "electron_masses_by_direction_mₑ": {"along a": 0.41, "along b": 0.99, "along c": 1.0}, "electron_density_of_states_mass_mₑ": 0.75, "effective_density_of_conduction_states_at_300_K_per_cm3": 1.6e+19, "conduction_bottom_at": "zone-boundary point k = (0, 1, 0)", "distance_to_the_next_conduction_band_eV": 0.2, "hole_mass_mₑ": 0.72, "hole_masses_by_direction_mₑ": {"along a": 0.59, "along c": 0.74, "along b": 0.89}, "hole_density_of_states_mass_mₑ": 0.9, "effective_density_of_valence_states_at_300_K_per_cm3": 2.1e+19, "valence_top_at": "Γ", "distance_to_the_next_valence_band_eV": 0.0}, "ground_state": {"method": "r²SCAN+rVV10", "program": "dft", "energy_above_hull_meV_per_atom": 0, "magnetic_order": "none"}, "run_times": {"this_property": ["r²SCAN+rVV10 single point with band energies, 6 runs (12 atoms, 24 k-points): from 14 s (bands at 34 k-points) to 60 s (bands at 320 k-points) on 16 vCPUs (AMD EPYC), summing to 3.7 min.", "BoltzTraP2, band interpolation and Boltzmann transport (12 atoms, 6 bands, 497 irreducible k-points): 12 s on 4 vCPUs (AMD EPYC).", "Together these used 60 vCPU-minutes."]}}